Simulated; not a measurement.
{"formula": "Mg2PN3", "space_group": "Cmc2_1", "property": "point defect", "of": {"defect": "Cu on Mg's site"}, "method": {"name": "r²SCAN supercell at one k-point, searched from several starting structures in PBEsol, relaxed in VASP, given its energies by single points in our DFT code, corrected for its size, and set against HSE06's band edges", "program": "VASP 6.6.1 for the supercells' structures, with our DFT code for their energies, our DFT code for the band edges and the permittivity, our DFT code for the search for higher spins, and pydefect 0.10.1 for the correction", "known_error": "Twenty-four acceptors' levels were 0.26 eV from measured ones on average, and mostly too deep; formation energies were 0.5 eV off for Schottky and Frenkel pairs, nearly all in halides, and a like calculation of neutral oxygen vacancies was 0.8 eV off. All those tests but the oxygen vacancies' had VASP's energies for the supercells, and not our DFT code's. For those energies the cells weren't relaxed again in our DFT code, which would usually change the energies only slightly. A capture's relaxation and emission peak are more sensitive to that."}, "notes": ["Charges from +3 to −3 were calculated, in a supercell of 72 atoms whose images lie 9.7 Å apart. There, at one mean-value k-point, away from Γ, VASP relaxed 22 defect structures with PBEsol, and then, with r²SCAN, the best at each charge that the defect held. A relaxation stops, often at its first step in the second functional, once it is predicted to gain under 4 meV more in the first or 8 meV in the second, and that gain is counted. One that runs out of steps may have up to 50 meV left. The size correction (after Kumagai and Oba) uses a static permittivity of 7.4 to 12.8 by axis.", "Where Cu has a partly filled d or f shell, its levels are less sure, since r²SCAN misplaces such a shell.", "The remaining notes are on the crystal's structure and ground state.", "The gap in r²SCAN is typically 20 to 30% too narrow, by our tests."], "caution": "Some of these results are doubtful; see the notes after them.", "structure": {"cell": {"a": 9.723, "b": 5.653, "c": 4.708}, "sites": [["Mg", "8b", 0.1633, 0.1662, 0], ["P", "4a", 0, 0.338, 0.478], ["N", "4a", 0, 0.3901, 0.1236], ["N", "8b", 0.1405, 0.1968, 0.5498]], "relaxed_in": "r²SCAN", "starting_structure": "a calculated one from the Materials Project"}, "values": {"host_band_gap_eV": 5.06, "stable_charges": null, "transition_levels": [{"charges": "+1/0", "above_valence_band_eV": null, "below_conduction_band_eV": null}, {"charges": "0/-1", "above_valence_band_eV": 1.82, "below_conduction_band_eV": 3.25}], "formation_energy_with_fermi_level_at_valence_band_top_eV": {"+1": null, "0": 2.1, "-1": 3.92}, "formation_energy_with_fermi_level_in_mid_gap_eV": 1.38, "growth_for_these_energies": {"favours_the_defect": "most", "chemical_potentials_from_elements_at_0_K_eV": {"Cu": 0.0, "Mg": -1.65}, "in_equilibrium_with": ["N₂ gas at 1000 K and 1 bar", "solid Cu₂P from Alexandria"]}, "unpaired_electrons": {"+1": null, "0": 1, "-1": 0}, "capture_of_a_carrier": {"charge_before": 0, "captures": "electron", "zero_phonon_line_eV": 3.25, "relaxation_energy_eV": 0.73, "mean_phonon_energy_meV": 72, "huang_rhys_factor": 10.2, "classical_barrier_to_nonradiative_capture_eV": 2.18, "emission_peak_if_radiative_eV": 2.52, "emission_width_at_300_K_eV": 0.57}}, "ground_state": {"method": "r²SCAN", "program": "our DFT code", "energy_above_hull_meV_per_atom": 0, "magnetic_order": "none"}, "notes_on_the_results": {"notes": ["Aligned by the mean electrostatic potential, HSE06's valence-band top lies 0.64 eV below r²SCAN's, and its conduction-band bottom 0.12 eV above r²SCAN's, whose gap is 4.30 eV with the supercell's settings. Unless it is said below, a deep level stays put while those edges move, so its depth changes by that edge's shift.", "The formation energies and levels are from single points in our DFT code with r²SCAN, at the same k-point, on the structures that VASP relaxed: the perfect cell's and the defect's at charges of +3, +2, +1, 0 and −1. The elements' energies are our DFT code's too, as the chemical potentials are. The structures, the spins, the orbitals that decide which states count and the relaxation that follows a capture are VASP's. So are r²SCAN's own gap and band edges above.", "At a charge of −1, it has 4 N at 2.09 to 2.24 Å, where Mg had 4 N at 2.07 to 2.14 Å. At a charge of 0, with one unpaired electron and 58% of the atoms' spin on one Cu, it has 4 N at 2.04 to 2.14 Å, where Mg had 4 N at 2.07 to 2.14 Å. At a charge of +1, with two unpaired electrons and 38% of the atoms' spin on one Cu, it has 4 N at 2.05 to 2.09 Å, where Mg had 4 N at 2.07 to 2.14 Å.", "Where a closed shell's last filled and first empty orbitals lay close in energy and were at least partly localised, our DFT code relaxed it in r²SCAN both without spin and as a triplet. For the charge of +1, where they lay 0.45 eV apart, the triplet was then relaxed in VASP too, and there it lies 0.02 eV lower than the closed shell, and so takes its place. So the spin at +1 is unsure in r²SCAN. No state with opposed spins and no net moment was sought.", "At a charge of 0 the defect can capture an electron from the conduction-band bottom, which frees 3.25 eV. The atoms then move, by 1.9 amu^½ Å in mass-weighted distance, and give 0.73 eV to phonons, so the emission peaks at 2.52 eV. Of that relaxation, 0.29 eV is the correction for the cell's size, mostly for the ions' polarisation beyond it. The motion and its forces are only those within the cell. By the forces that set off that motion, the phonons' mean energy is 72 meV, and so the Huang–Rhys factor is 10. That makes the band 0.54 eV wide at half its height in the cold, and 0.57 eV at 300 K. The two states' parabolas cross 2.2 eV up, which is the classical barrier to capture without light. Any error in HSE06's gap passes into these energies. Stiff modes rule the phonons' mean energy, so the Huang–Rhys factor is a lower bound. In our tests in GaN, this method's emission peaks were 0.15 to 0.9 eV too low.", "This method gives each carrier all of its band edge's move from r²SCAN to HSE06, or none of it, though a carrier may really take a part. Carriers that several atoms near the defect share are given none, which may leave the calculated state too low at a charge of +3, +2 and +1. Carriers in a wide orbital are given all of it, which raises the calculated state by 0.6 eV at a charge of +2, and may be too much. So the energy at a charge of +3, +2 or +1 turns on that, and isn't settled. That leaves the list of stable charges and the level (+1/0) unsettled.", "These numbers aren't settled, and are only for information. The charges that came out stable are +1, 0 and −1. With the Fermi level at the valence-band top, the formation energy came out at 3.92 eV at a charge of +3, 2.34 eV at +2 and 1.63 eV at +1. Counted from the valence-band top, the runs put the level (+1/0) at 0.47 eV.", "N₂ is taken as no richer than at 1000 K and 1 bar, and all else is at 0 K. With the Fermi level less than 1.15 eV below the conduction-band bottom its energy is below zero, so it would form until it had pushed the Fermi level back.", "Each charge's spin was chosen in PBEsol, unless a triplet was run as above, and at a k-point that splits degenerate levels, so a higher one may be the true one. Only the nearest neighbours are listed, so longer bonds may be left out. HSE06 often makes so wide a gap too narrow, by a few tenths of an eV or, in the widest, by over 2 eV, so levels may lie further from one edge or both than is given, and one just inside the true gap may be missed. The edges' error also passes into the formation energies of charged states, and of those with a shallow or localised carrier."]}, "run_times": {"this_property": ["Our DFT code, r²SCAN single point, 7 runs: from 4 s (12 atoms, 72 k-points) to 73 s (72 atoms, 1 k-point, spin-polarised, charged cell) on 4 vCPUs, summing to 5.1 min.", "Our DFT code, HSE06 single point with band energies (12 atoms, 48 k-points, bands at 5 k-points): 20 s on 16 vCPUs (AMD EPYC).", "Our DFT code, r²SCAN single point with band energies (12 atoms, 126 k-points, bands at 4 k-points): 8 s on 4 vCPUs (AMD EPYC).", "Our DFT code, r²SCAN DFPT Γ-point phonons, permittivity and Born charges with their ground state (12 atoms, 72 k-points, further k-points of its own for the field's response): 19 s on 16 vCPUs (Intel Xeon).", "pydefect, finite-size charge corrections, 27 runs: 2 to 3 s each on 4 vCPUs, summing to 57 s.", "Our DFT code, r²SCAN relaxation of a supercell's atoms, to compare its spins, 2 runs (72 atoms, 1 k-point): 38 s (2 steps) and 6.0 min (spin-polarised, 7 steps) on 4 vCPUs (Intel Xeon).", "Its runs, timed or not, include those on the perfect crystal, and any on an element, but not those behind its hull of competing phases."]}}